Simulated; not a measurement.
{"property": "binding energies and charge levels of a defect pair", "host": "bulk 2H-WS₂", "formula": "WS2", "space_group": "P6_3/mmc", "defect": "Re on a site of W next to a vacancy of W", "symbol": "Re_W–v_W", "method": "The defects' values and the gaps are calculated by DFT, and not measured. The main ones are the hybrid HSE06's, with r²SCAN's beside them where those were obtained. The program is the DFT code (and for some runs version 0.2.0), a plane-wave PAW code, at 420 eV, with one mean-value k-point in each supercell. In every functional the cell is held at the measured lattice, and the host's sites and the distances between them are r²SCAN's. At each charge r²SCAN relaxed many starts in the small cell (sites, bonds made or broken, spins and random moves), and the best of those in the main cell. HSE06 then relaxed the best few at the charges that might be stable, with further starts where a carrier might settle on one atom. Charged cells have Kumagai and Oba's correction (Phys. Rev. B 89, 195205), by our own code, with the static permittivity. Band edges are the perfect crystal's in the same functional, a hybrid's from a coarse mesh plus r²SCAN's change to a fine one, and they aren't shifted to the measured gap. As a check of the size, r²SCAN's lowest structures were relaxed again in the large cell. There is no spin–orbit coupling, dispersion term or vibrational energy. Each run's spin is collinear and fixed. Open shells with no net spin were tried only on dangling bonds in a covalent crystal, or where some moments had turned over by themselves. Holes on separate anions were mostly tried only with parallel spins, so their net spin is undecided.", "known_error": "Against 60 measured levels of pairs, most of them in Si and none a deep one in an oxide, this method's HSE06 missed by 0.09 eV on average and by at most 0.42, so close levels or spins may be in the wrong order, and 14 of the 60 came out metastable or at or beyond a band's edge. Against 18 measured binding energies HSE06 missed by 0.21 eV on average and by at most 0.74, nearly always binding too strongly. Other functionals' values weren't checked against measurements. Levels in wide-gap oxides and nitrides are probably less sure, since they move with the share of exact exchange. The large cell moved about 95% of r²SCAN's levels and bindings by 0.09 eV or less, though it tends to move a layered host's further. Searching 61 defects again, with three times the random moves, found a lower state in HSE06 for 5 of them, by 0.2 to 0.5 eV, and at 7 of 183 stable charges.", "definitions": "The two parts are nearest neighbours of their kinds of site, and an interstitial lies beside its partner or on an atom beside it. A binding energy is the separate parts' energy less the pair's, so it's positive where they attract. At a fixed charge the parts share it in the cheapest way that their counted states allow, which may leave a hole (h⁺) or an electron (e⁻) to the crystal. At a given Fermi level each has its own stable charge, and electrons come and go at that level. A neutral defect is the lowest of its neutral state and its charged ones with their carriers given to the crystal, at the band's edge or self-trapped. Each charge has the lowest sites, shape and spin that were found for it, so a level may join states on unlike sites. Levels are thermodynamic. Stable charges, structures and unlabelled values are HSE06's. A level at or just beyond an edge is of a localised state, and may lie inside the real gap, above all where HSE06's is too narrow. Another functional's values are for the same charges, from its own valence band, and may lie outside its own gap. They're left out where no such state was obtained in it, or its lowest isn't counted. A state isn't counted if a carrier has over 30% of its weight spread on the far half of the atoms, so shallow, hydrogen-like levels are missing, and such a donor or acceptor shows as charged across the gap. Nor is one in which the host breaks down at an extreme charge, by joining its anions with more holes than the parts bring or by further atoms leaving their sites, though most that have a milder charge's shape do count, as do most pairs with v_O at +2. Such states weren't searched in full. A state's energy is its cell's less the perfect cell's, with its electrons exchanged at the valence band's top and no reservoir for its atoms. Its nearest atoms are in Å from its middle. An atom's moment is the spin in its share of the cell, which can be a neighbour's dangling bond's. A small v is a vacancy.", "notes_with_values_in_HSE06_unless_they_name_another_method": ["Some of these results are doubtful; see the notes after them."], "band_gap_eV": {"HSE06": 1.51, "r2SCAN": 1.09}, "binding_energies": {"at_fixed_charge": [{"reaction": "Re_W(+1) + v_W(-1) → Re_W–v_W(0)", "binding_eV": {"HSE06": 0.53, "r2SCAN": 0.51, "r2SCAN_in_the_large_cell": 0.48}}, {"reaction": "Re_W(+1) + v_W(-2) → Re_W–v_W(-1)", "binding_eV": {"HSE06": 1.21, "r2SCAN": 1.14, "r2SCAN_in_the_large_cell": 1.05}}, {"reaction": "Re_W(0) + v_W(-2) → Re_W–v_W(-2)", "binding_eV": {"HSE06": 1.35, "r2SCAN": 1.29, "r2SCAN_in_the_large_cell": 1.28}}, {"reaction": "Re_W(0) + v_W(-3) → Re_W–v_W(-3)", "binding_eV": {"HSE06": 1.31, "r2SCAN": 1.26, "r2SCAN_in_the_large_cell": 1.25}}], "by_fermi_level_in_HSE06": [{"fermi_level": "the valence band's top", "reaction": "Re_W(+1) + v_W(0) + e⁻ → Re_W–v_W(0)", "binding_eV": {"HSE06": 0.28}}, {"fermi_level": "mid-gap", "reaction": "Re_W(+1) + v_W(-1) + e⁻ → Re_W–v_W(-1)", "binding_eV": {"HSE06": 1.15}}, {"fermi_level": "the conduction band's bottom", "reaction": "Re_W(-1) + v_W(-3) → Re_W–v_W(-3) + e⁻", "binding_eV": {"HSE06": 1.27}}], "between_neutral_defects_in_HSE06": {"binding_eV": {"HSE06": 1.34}, "with_their_carriers_in_the_crystal": []}}, "stable_charges_in_HSE06": [0, -1, -2, -3], "charge_transition_levels": [{"transition": "(0/-1)", "above_valence_band_eV": {"HSE06": 0.13, "r2SCAN": -0.01, "r2SCAN_in_the_large_cell": 0.0}, "below_conduction_band_in_HSE06_eV": 1.37}, {"transition": "(-1/-2)", "above_valence_band_eV": {"HSE06": 0.92, "r2SCAN": 0.72, "r2SCAN_in_the_large_cell": 0.66}, "below_conduction_band_in_HSE06_eV": 0.59}, {"transition": "(-2/-3)", "above_valence_band_eV": {"HSE06": 1.48, "r2SCAN": 1.21, "r2SCAN_in_the_large_cell": 1.13}, "below_conduction_band_in_HSE06_eV": 0.02}], "parts_alone": {"Re_W": {"stable_charges_in_HSE06": [1, 0, -1], "charge_transition_levels": [{"transition": "(+1/0)", "above_valence_band_eV": {"HSE06": 1.06, "r2SCAN": 0.87, "r2SCAN_in_the_large_cell": 0.89}, "below_conduction_band_in_HSE06_eV": 0.44}, {"transition": "(0/-1)", "above_valence_band_eV": {"HSE06": 1.47, "r2SCAN": 1.18, "r2SCAN_in_the_large_cell": 1.19}, "below_conduction_band_in_HSE06_eV": 0.03}]}, "v_W": {"stable_charges_in_HSE06": [0, -1, -2, -3], "charge_transition_levels": [{"transition": "(0/-1)", "above_valence_band_eV": {"HSE06": 0.25, "r2SCAN": 0.1, "r2SCAN_in_the_large_cell": 0.11}, "below_conduction_band_in_HSE06_eV": 1.26}, {"transition": "(-1/-2)", "above_valence_band_eV": {"HSE06": 0.81, "r2SCAN": 0.62, "r2SCAN_in_the_large_cell": 0.57}, "below_conduction_band_in_HSE06_eV": 0.7}, {"transition": "(-2/-3)", "above_valence_band_eV": {"HSE06": 1.44, "r2SCAN": 1.19, "r2SCAN_in_the_large_cell": 1.1}, "below_conduction_band_in_HSE06_eV": 0.07}]}}, "states": [{"method": "HSE06", "charge": 1, "stable_for_fermi_levels_eV": null, "net_spin_μB": 0, "structure": "One Re lies on a 6-fold site of W, with 6 S at 2.28 to 2.39 Å. A 6-fold site of W is empty, 3.20 Å from the Re.", "energy_eV": {"HSE06": 9910.831}, "of_which_Kumagai_Oba_correction_eV": -0.103}, {"method": "HSE06", "charge": 0, "stable_for_fermi_levels_eV": [0.0, 0.13], "net_spin_μB": 1, "structure": "One Re lies on a 6-fold site of W, with 6 S at 2.33 to 2.38 Å. A 6-fold site of W is empty, 3.18 Å from the Re. Its largest moments, in μB, are 0.43 on Re, 0.13 on S and 0.11 on W.", "energy_eV": {"HSE06": 9910.373}, "of_which_Kumagai_Oba_correction_eV": 0, "nearest_atoms": ["Re 0.78 -1.38 0.00", "S -0.73 -0.44 -1.49", "S -0.76 -0.49 1.55", "S 0.79 -3.17 -1.55", "S 0.79 -3.18 1.55", "S 2.33 -0.42 -1.52", "S 2.33 -0.43 1.54", "S 0.86 2.31 1.54", "S -2.41 2.36 1.53", "S 0.84 2.35 -1.56", "S -2.46 2.35 -1.58", "W -2.26 -1.36 0.02", "W 2.36 -4.07 0.00", "W -0.78 -4.10 0.00", "W 3.93 -1.35 0.00", "W 2.38 1.42 0.02", "W 0.88 4.09 -0.03", "W -3.96 1.46 -0.01", "W -2.44 4.10 -0.01"], "next_state_found": {"method": "HSE06", "higher_by_eV": {"HSE06": 0.09}, "net_spin_μB": 1, "structure": "One Re lies on a 6-fold site of W, with 6 S at 2.35 to 2.37 Å. A 6-fold site of W is empty, 3.24 Å from the Re. Of the host's other atoms, these have drawn together: S–S from 3.13 to 2.04 Å. Its largest moments, in μB, are 0.44 on W and 0.22 on W."}}, {"method": "HSE06", "charge": -1, "stable_for_fermi_levels_eV": [0.13, 0.92], "net_spin_μB": 0, "structure": "One Re lies on a 6-fold site of W, with 6 S at 2.35 to 2.37 Å. A 6-fold site of W is empty, 3.17 Å from the Re.", "energy_eV": {"HSE06": 9910.506}, "of_which_Kumagai_Oba_correction_eV": 0.381, "nearest_atoms": ["Re -0.79 1.38 0.00", "S -0.76 -0.44 1.50", "S -0.77 -0.43 -1.51", "S -2.35 2.25 1.54", "S 0.78 2.26 -1.54", "S -2.36 2.25 -1.54", "S 0.78 2.26 1.55", "S 2.41 -0.44 -1.54", "S 2.41 -0.44 1.54", "S 0.80 -3.33 -1.56", "S 0.80 -3.34 1.56", "W -2.32 -1.27 0.00", "W -2.36 4.06 0.00", "W 0.77 4.08 0.00", "W 2.35 1.38 0.00", "W 3.94 -1.26 0.00", "W -3.96 1.36 0.00", "W -0.74 -4.17 0.00", "W 2.30 -4.20 0.00"], "next_state_found": {"method": "HSE06", "higher_by_eV": {"HSE06": 0.19}, "net_spin_μB": 2, "structure": "One Re lies on a 6-fold site of W, with 6 S at 2.33 to 2.38 Å. A 6-fold site of W is empty, 3.22 Å from the Re. Its largest moments, in μB, are 0.50 on Re, 0.31 on W, 0.23 on W, 0.17 on W, 0.15 on W and 0.11 on W."}}, {"method": "HSE06", "charge": -2, "stable_for_fermi_levels_eV": [0.92, 1.48], "net_spin_μB": 1, "structure": "One Re lies on a 6-fold site of W, with 6 S at 2.34 to 2.37 Å. A 6-fold site of W is empty, 3.20 Å from the Re. Its largest moments, in μB, are 0.34 on W, 0.21 on W and 0.13 on W.", "energy_eV": {"HSE06": 9911.427}, "of_which_Kumagai_Oba_correction_eV": 1.054, "nearest_atoms": ["Re 0.79 -1.39 0.00", "S -0.75 -0.48 1.51", "S -0.75 -0.47 -1.50", "S 0.78 -3.17 1.55", "S 0.78 -3.17 -1.55", "S 2.33 -0.43 1.53", "S 2.33 -0.43 -1.53", "S 0.84 2.33 -1.54", "S 0.84 2.33 1.54", "S -2.45 2.36 1.53", "S -2.46 2.36 -1.54", "W -2.26 -1.38 0.00", "W 2.34 -4.07 0.00", "W 3.92 -1.35 0.00", "W -0.79 -4.10 0.00", "W 2.37 1.40 0.00", "W 0.86 4.09 0.00", "W -3.97 1.48 0.00", "W -2.45 4.12 0.00"]}, {"method": "HSE06", "charge": -3, "stable_for_fermi_levels_eV": [1.48, 1.51], "net_spin_μB": 0, "structure": "One Re lies on a 6-fold site of W, with 6 S at 2.33 to 2.39 Å. A 6-fold site of W is empty, 3.24 Å from the Re.", "energy_eV": {"HSE06": 9912.912}, "of_which_Kumagai_Oba_correction_eV": 2.004, "nearest_atoms": ["Re -0.84 1.39 0.00", "S -0.79 -0.40 1.50", "S -0.79 -0.40 -1.50", "S -2.35 2.27 1.56", "S -2.35 2.27 -1.56", "S 0.83 2.18 -1.51", "S 0.83 2.18 1.51", "S 0.85 -3.27 -1.51", "S 0.85 -3.27 1.52", "S 2.46 -0.45 -1.53", "S 2.46 -0.45 1.53", "W -2.31 -1.28 0.00", "W -2.33 4.06 0.00", "W -3.92 1.36 0.00", "W 0.84 4.04 0.00", "W -0.66 -4.18 0.00", "W 4.01 -1.38 0.00", "W 2.49 1.33 0.00", "W 2.41 -4.15 0.00"], "next_state_found": {"method": "HSE06", "higher_by_eV": {"HSE06": 0.21}, "net_spin_μB": 2, "structure": "One Re lies on a 6-fold site of W, with 6 S at 2.36 to 2.37 Å. A 6-fold site of W is empty, 3.19 Å from the Re. Its largest moments, in μB, are 0.38 on W, 0.35 on W, 0.29 on W, 0.18 on W, 0.13 on W and 0.10 on S."}}, {"method": "HSE06", "charge": -4, "stable_for_fermi_levels_eV": null, "net_spin_μB": 1, "structure": "One Re lies on a 6-fold site of W, with 6 S at 2.34 to 2.38 Å. A 6-fold site of W is empty, 3.26 Å from the Re. Its largest moments, in μB, are 0.27 on W, 0.18 on W and 0.14 on W.", "energy_eV": {"HSE06": 9915.114}, "of_which_Kumagai_Oba_correction_eV": 3.21}], "search": {"charges_tried": [-5, -4, -3, -2, -1, 0, 1, 2, 3], "r2SCAN_relaxations_in_the_small_cell": 324, "r2SCAN_relaxations_in_the_main_cell": 35, "HSE06_relaxations": 17}, "host_crystal": {"lattice": "measured (Schutte et al., Journal of Solid State Chemistry, 1987, doi:10.1016/0022-4596(87)90057-0), with the atoms relaxed in r²SCAN", "primitive_cell_Å": ["3.1530 0.0000 0.0000", "-1.5765 2.7306 0.0000", "0.0000 0.0000 12.3230"], "atoms_Å": ["W 0.0000 1.8204 3.0808", "W 1.5765 0.9102 9.2423", "S 0.0000 1.8204 7.6779", "S 1.5765 0.9102 4.6451", "S 1.5765 0.9102 1.5164", "S 0.0000 1.8204 10.8066"], "static_permittivity_in_r2SCAN_xx_yy_zz": [13.4, 13.4, 5.8], "supercells": {"small": {"atoms": 72, "nearest_image_Å": 10.9}, "main": {"atoms": 120, "nearest_image_Å": 12.6, "matrix": [[0, -4, 0], [1, 0, 1], [-5, -3, 0]], "k_point": [0.23, 0.27, 0.25]}, "large": {"atoms": 240, "nearest_image_Å": 17.6}}}, "notes_on_the_results": {"notes_with_values_in_HSE06_unless_they_name_another_method": ["Re_W–v_W(-3) fits a point charge poorly, so its correction may be off by 0.2 eV, by a rough estimate.", "HSE06's donor level of Re_W is probably too deep, since a review's effective-mass estimate (Krasheninnikov and others, Beilstein J. Nanotechnol. 17, 454) is 0.1 to 0.2 eV for the ionisation of such dopants in bulk crystals like MoS₂.", "v_W(-2) has another spin within 0.1 eV, so its spin is undecided.", "v_W(-3) fits a point charge poorly, so its correction may be off by 0.2 eV, by a rough estimate."]}, "run_times": ["search of many r²SCAN relaxations, four at a time, in the small cell, 14 runs (71 to 72 atoms): 488 to 2,296 s each on 16 vCPUs (AMD EPYC).", "r²SCAN relaxation, in the main cell, 36 runs: 48 to 359 s each on 8 vCPUs (AMD EPYC).", "HSE06 band edges, in the primitive cell (6 atoms): 13 s on 32 vCPUs (AMD EPYC).", "r²SCAN band edges, in the primitive cell, 2 runs (6 atoms): 6 to 11 s each on 32 vCPUs (AMD EPYC).", "HSE06 relaxation, in the main cell, 18 runs: 6 to 28 s each on one H100.", "r²SCAN relaxation, in the large cell, 6 runs: 4 to 8 s each on one H100."]}